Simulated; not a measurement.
{"formula": "NdN", "space_group": "Fm-3m", "property": "relaxed structure and ground state", "method": {"name": "rVV10", "program": "VASP 6.6.1", "in_general": "The crystal is relaxed with density functional theory in VASP, a plane-wave PAW code, using rVV10, a nonlocal van der Waals functional, with spin. DFT starts from a learned potential's guess (PET-MAD or PET-OMat) where that lies near the starting structure, and from the starting structure too where the guess goes far. A few collinear magnetic orders are tried wherever a moment survives, and the relaxation keeps the starting symmetry unless such an order lowers it. All this is at 0 K, for perfectly ordered crystals, without zero-point energy, spin–orbit coupling or a Hubbard U. VASP gives the energies, forces and stresses, and our own optimiser moves the atoms and the cell, with the stress corrected for the finite cutoff.", "caveats": ["Holding 4f in the core can leave false steps in formation energy against La and Lu, which keep it in the valence. We haven't measured them in rVV10. A frozen 4f shell overstates the lanthanides' contraction. In our r²SCAN tests against measured cells, insulators' volumes were typically 2% too large with Pr or Nd and 1 to 2% too small with Dy to Tm, against 0.5% too large with Y, La or Lu.", "Our PAW files hold the 4f electrons of Nd in the core, as those of a trivalent ion, so its 4f moments and levels are left out unless a method treats that shell by name."]}, "notes": ["Nd is calculated as trivalent, with its 4f electrons held in the core, so their moment and levels are left out.", "Holding 4f in the core can leave false steps in formation energy against La and Lu, which keep it in the valence. We haven't measured them in rVV10. A frozen 4f shell overstates the lanthanides' contraction. In our r²SCAN tests against measured cells, insulators' volumes were typically 2% too large with Pr or Nd and 1 to 2% too small with Dy to Tm, against 0.5% too large with Y, La or Lu."], "values": {"volume_Å3_per_atom": 17.56, "density_g_per_cm3": 7.48, "formation_energy_eV_per_atom": -1.463, "band_gap_eV": 0.0, "magnetic_order_without_4f_moments": "none"}, "structure": {"cell": {"a": 5.198}, "sites": [["Nd", "4a", 0, 0, 0], ["N", "4b", 0.5, 0.5, 0.5]], "relaxed_in": "rVV10", "starting_structure": "a measured one from the Crystallography Open Database", "before_relaxation": {"space_group": "Fm-3m", "cell": {"a": 5.132}, "sites": [["Nd", "4a", 0, 0, 0], ["N", "4b", 0.5, 0.5, 0.5]]}}, "measured": ["Measured at an unlisted temperature: a = 5.132 Å (Monatshefte für Chemie 111, 945, 1980; COD 1537963). The relaxed volume is 3.9% larger."], "notes_on_the_results": {"notes": ["Relaxed NdN: space group Fm-3m, 2 atoms in the primitive cell, 17.56 Å³ per atom, 7.48 g/cm³", "Neighbours: Nd has 6 N at 2.60 Å and 12 Nd at 3.68 Å [NdN₆ octahedron]. N has 6 Nd at 2.60 Å.", "Formation energy: −1.463 eV per atom, from double hcp Nd (space group P6_3/mmc) and N₂ molecules.", "Magnetism: no moments. No lower state came from starting with parallel spins. Nd's 4f moment is left out, since its 4f electrons are held in the core.", "Band gap (rVV10): none, as the valence and conduction bands overlap, by at least 0.09 eV. The density of states at the Fermi level, averaged over about 0.1 eV, is 0.03 per eV per atom."]}, "run_times": {"this_calculation": ["VASP, rVV10 single point, 3 runs (2 atoms, light settings): from 10 s (5×5×5 k-mesh, spin-polarised) to 19 s (10×10×10 k-mesh, spin-polarised) on 16 vCPUs (AMD EPYC), summing to 41 s.", "The learned potential PET-OMat, finite-difference Hessian to precondition DFT's relaxation, 2 runs (2 atoms): 11 s each on 4 vCPUs (AMD EPYC).", "VASP, rVV10 relaxation, 2 runs (2 atoms, 3 steps): 33 s (11×11×11 k-mesh) and 48 s (15×15×15 k-mesh) on 16 vCPUs.", "VASP, rVV10 single point with band energies (2 atoms, 11×11×11 k-mesh, bands at 446 k-points): 32 s on 16 vCPUs (AMD EPYC).", "Together these used 43 vCPU-minutes."]}}